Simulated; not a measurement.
{"formula": "La2O2S", "space_group": "P-3m1", "property": "relaxed structure and ground state", "method": {"name": "optB88-vdW", "program": "VASP 6.6.1", "in_general": "The crystal is relaxed with density functional theory in VASP, a plane-wave PAW code, using optB88-vdW, a nonlocal van der Waals functional, with spin. DFT starts from a learned potential's guess (PET-MAD or PET-OMat) where that lies near the starting structure, and from the starting structure too where the guess goes far. A few collinear magnetic orders are tried wherever a moment survives, and the relaxation keeps the starting symmetry unless such an order lowers it. All this is at 0 K, for perfectly ordered crystals, without zero-point energy, spin–orbit coupling or a Hubbard U. VASP gives the energies, forces and stresses, and our own optimiser moves the atoms and the cell, with the stress corrected for the finite cutoff."}, "values": {"volume_Å3_per_atom": 19.81, "density_g_per_cm3": 5.73, "formation_energy_eV_per_atom": -3.412, "band_gap_eV": 3.02, "least_direct_gap_eV": 3.12, "magnetic_order": "none"}, "structure": {"cell": {"a": 4.056, "c": 6.951}, "sites": [["La", "2d", "1/3", "2/3", 0.2798], ["O", "2d", "1/3", "2/3", 0.6284], ["S", "1a", 0, 0, 0]], "relaxed_in": "optB88-vdW", "starting_structure": "a measured one from the Crystallography Open Database", "before_relaxation": {"space_group": "P-3m1", "cell": {"a": 4.049, "c": 6.939}, "sites": [["La", "2d", "1/3", "2/3", 0.2793], ["O", "2d", "1/3", "2/3", 0.6287], ["S", "1a", 0, 0, 0]]}}, "measured": ["Measured at an unlisted temperature: a = 4.049 Å and c = 6.939 Å (Morosin, Acta Crystallographica B 29, 2647, 1973; COD 2106402). The relaxed volume is 0.5% larger. In the measured cell, the relaxed fractional coordinates put every atom within 0.01 Å of its measured place."], "notes_on_the_results": {"notes": ["Relaxed La₂O₂S: space group P-3m1, 5 atoms in the primitive cell, 19.81 Å³ per atom, 5.73 g/cm³", "Neighbours: La has 4 O (1 at 2.42 and 3 at 2.43 Å) and 3 S at 3.04 Å. O has 4 La (1 at 2.42 and 3 at 2.43 Å). S has 6 La at 3.04 Å. The shortest La–La distance is 3.85 Å.", "Formation energy: −3.412 eV per atom, from double hcp La (space group P6_3/mmc), O₂ molecules and orthorhombic S₈ (space group Fddd).", "Magnetism: no moments survive from a start with parallel spins.", "Band gap (optB88-vdW): 3.02 eV, indirect, from A to Γ. The least direct gap is 3.12 eV, at Γ."]}, "run_times": {"this_calculation": ["VASP, optB88-vdW single point, 2 runs (5 atoms): 35 s (75 k-points, spin-polarised, light settings) and 41 s (243 k-points) on 16 vCPUs.", "The learned potential PET-OMat, finite-difference Hessian to precondition DFT's relaxation (5 atoms): 7 s on 4 vCPUs (Intel Xeon).", "VASP, optB88-vdW relaxation (5 atoms, 75 k-points, 3 steps): 45 s on 16 vCPUs (Intel Xeon).", "VASP, optB88-vdW single point with band energies (5 atoms, 144 k-points, bands at 105 k-points): 52 s on 16 vCPUs (AMD EPYC).", "Together these used 47 vCPU-minutes."]}}